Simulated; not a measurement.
{"formula": "K3TlPa2Te6", "space_group": "C2/m", "property": "relaxed structure and formation energy", "method": {"name": "r²SCAN+rVV10", "program": "dft", "known_error": "On compounds of Pa to Cm in our tests, with or without rVV10, it missed over 50 measured formation enthalpies by 0.07 to 0.08 eV per atom and 147 volumes by 2.2% on average. Its competing phases and elements may have used any of our builds. Put on one zero, their energies agreed within 0.13 meV per atom in nine of ten, but about one magnetic run in fifty ended in another state."}, "notes": ["A learned potential took the relaxation's first steps, and DFT finished it. No distortion of lower symmetry was looked for, except any that an order of spins or orbitals brings, so the crystal may be unstable against one.", "The values with spin–orbit coupling rest on a further run, with no atom moved and the spins started along c. All the others leave it out. With Pa to Cm we haven't tested the coupling's effect on the formation energy against measurement, and it can differ much between functionals and between programs.", "The hull is built from a list of measured and predicted phases of these elements, in the same method. Most of those were relaxed by a learned potential and then loosely by DFT, which in a few left the potential's cell as it was.", "In our tests the cohesive energies of Th to Cm missed by up to 1 eV per atom.", "Without spin–orbit coupling, which lowers free atoms of Tl, Pb, Bi and Po, the cohesive energy is too high.", "A label such as K1 counts that element's sites, in the structure's order.", "The formation energy is relative to bcc K, hcp Tl, tetragonal Pa and trigonal Te.", "Our list of phases has no other structure of this formula, so none was compared.", "Few compounds of Pa have been made, so a missing competing phase is likelier than usual.", "A partly filled 5f shell has several states in r²SCAN, and a calculation can end in one that is up to 0.1 eV per atom above the lowest, with another gap and another ranking of the magnetic orders.", "The moments on protactinium are the spins alone, without the orbital moment, which opposes the spin and is usually as large or larger. The real moments on protactinium, and their order, may be quite different, or they may vanish.", "Protactinium has no stable isotope, so this crystal is radioactive.", "Its gap is called direct or indirect in the zone of the magnetic cell, which is twice as large as the crystal's primitive cell and folds its bands.", "With moments on an open 5f shell, the gap in r²SCAN+rVV10 was typically one to two thirds of HSE06's in our tests, both without spin–orbit coupling, which may narrow them.", "With spin–orbit coupling a gap in r²SCAN+rVV10 is usually too narrow, so it needn't be nearer the real one than the gap without.", "r²SCAN+rVV10 can choose the wrong magnetic order, or give one to a crystal that really has none."], "caution": "Some of these results are doubtful; see the notes after them.", "structure": {"cell": {"a": 20.693, "b": 4.591, "c": 9.804, "beta": 104.02}, "sites": [["K", "2a", 0, 0, 0], ["K", "4i", 0.3462, 0, 0.6619], ["Tl", "2c", 0, 0, 0.5], ["Pa", "4i", 0.3344, 0, 0.1672], ["Te", "4i", 0.173, 0, 0.6245], ["Te", "4i", 0.1756, 0, 0.0618], ["Te", "4i", 0.4805, 0, 0.2409]], "relaxed_in": "r²SCAN+rVV10", "before_relaxation": {"source": "a calculated one from the Alexandria database", "space_group": "C2/m", "cell": {"a": 20.928, "b": 4.547, "c": 10.031, "beta": 105.05}, "sites": [["K", "2a", 0, 0, 0], ["K", "4i", 0.3458, 0, 0.6583], ["Tl", "2c", 0, 0, 0.5], ["Pa", "4i", 0.3319, 0, 0.1609], ["Te", "4i", 0.173, 0, 0.6317], ["Te", "4i", 0.176, 0, 0.0611], ["Te", "4i", 0.4776, 0, 0.2395]]}}, "values": {"formation_energy_eV_per_atom": -1.109, "energy_above_hull_meV_per_atom": 30, "cohesive_energy_eV_per_atom": 3.93, "band_gap_eV": 0.73, "gap_is_direct": true, "least_direct_gap_eV": 0.73, "density_g_per_cm3": 5.69, "volume_Å3_per_atom": 37.65, "magnetic_order": "antiferromagnetic", "kind_of_order_is_decided_in_this_method": true, "net_moment_μB_per_formula_unit": 0.0, "formation_energy_with_spin_orbit_eV_per_atom": -1.094, "band_gap_with_spin_orbit_eV": 0.56, "dimensions_of_bonding": 3, "is_polar": false, "nearest_neighbours_Å": {"Pa–Te": 2.93, "Tl–Te": 3.37, "K–Te": 3.39}, "neighbours": {"K1": "6 Te (4 at 3.39 and 2 at 3.54 Å) [KTe₆ octahedron, angles 80 to 100°]", "K2": "6 Te at 3.48 to 3.66 Å [KTe₆ octahedron, angles 77 to 100°]", "Tl": "6 Te (4 at 3.37 and 2 at 3.49 Å) [TlTe₆ octahedron, angles 79 to 101°]", "Pa": "6 Te at 2.93 to 3.20 Å [PaTe₆ octahedron, angles 83 to 96°]", "Te1": "2 Pa at 3.10 Å (96° apart), 1 Tl at 3.49 Å and 3 K (1 at 3.51 and 2 at 3.57 Å)", "Te2": "3 Pa (2 at 3.18 and 1 at 3.20 Å) and 3 K (1 at 3.54 and 2 at 3.66 Å)", "Te3": "1 Pa at 2.93 Å, 2 Tl at 3.37 Å and 3 K (2 at 3.39 and 1 at 3.48 Å)"}, "lowest_mixture_of_other_formulas": [{"formula": "K2PaTe3", "space_group": "C2/m", "share_of_atoms": 0.75, "formation_energy_eV_per_atom": -1.274, "structure_is_by_analogy": true}, {"formula": "Tl2PaTe3", "space_group": "C2/m", "share_of_atoms": 0.25, "formation_energy_eV_per_atom": -0.734, "structure_is_from": "Alexandria"}], "energy_above_that_mixture_meV_per_atom": 30}, "notes_on_the_results": {"notes": ["Through its 6 Te, Tl shares edges with 2 Tl and 4 Pa. Through its 6 Te, Pa shares edges with 2 Tl and 4 Pa. That count leaves out K.", "Spin–orbit coupling changes the gap by at most a third, and on average narrows the direct gaps by under a third of the least one, so the bands are taken not to be inverted by it. Its band edges weren't searched for again with spin–orbit coupling, so its gap with that may be too wide."]}, "run_times": {"relaxation_and_ground_state": ["The learned potential PET-MAD, first guess at the structure, which DFT may not use (12 atoms): 18 s on 4 vCPUs (Intel Xeon).", "r²SCAN+rVV10 single point (12 atoms, 24 k-points, spin-polarised): 37 s on 4 vCPUs (Intel Xeon).", "r²SCAN+rVV10 single point, 15 runs (light settings): from 6 s (12 atoms, 108 k-points) to 3.8 min (24 atoms, 54 k-points, spin-polarised) on 16 vCPUs, summing to 12 min.", "r²SCAN+rVV10 relaxation, 4 runs (spin-polarised): from 29 s (12 atoms, 96 k-points, 7 steps) to 4.1 min (24 atoms, 48 k-points, 2 steps) on 16 vCPUs, summing to 6.5 min.", "r²SCAN+rVV10 single point, 2 runs (spin-polarised, light settings): 2.6 min (12 atoms, 108 k-points) and 4.1 min (24 atoms, 60 k-points) on 16 vCPUs (Intel Xeon).", "r²SCAN+rVV10 single point with band energies, 3 runs (24 atoms, spin-polarised): from 31 s (18 k-points, bands at 13 k-points) to 5.2 min (48 k-points, bands at 29 k-points) on 16 vCPUs, summing to 7.5 min.", "r²SCAN+rVV10+SOC single point with band energies (24 atoms, 18 k-points, bands at 13 k-points): 87 s on 16 vCPUs (AMD EPYC).", "Together these used 9.2 vCPU-hours."]}}